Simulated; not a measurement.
{"formula": "Co5Ga6", "space_group": "Immm", "property": "surface energy and work function", "of": {"face": "(0 1 1)", "termination": "Ga, with Co at 0.47 Å and Ga at 0.79 Å beneath it as cut"}, "method": {"name": "r²SCAN on a slab", "program": "dft", "known_error": "In our r²SCAN tests on four faces of Fe and Ni, work functions were 0.25 to 1.0 eV too low, and Fe's mean surface energy matched measurement; other magnets' are untested."}, "notes": ["Those differ slightly, which adds to the error of any difference between the runs, and can by itself fail a check.", "The slab was started in the crystal's magnetic order, and no other was tried at the face.", "The surface stress is rough: in our test on one face of a metal, it went from 0.8 to 1.9 N/m with the mesh and the thickness.", "The moments are sizes, for each element's outermost atoms, however deep those lie. Each is within a sphere whose radius is about 0.4 of its atom's shortest bond, so a change in that bond at the face changes the value by that alone.", "The cut breaks 29.8 Co–Ga (2.43 to 2.51 Å), 11.2 Ga–Ga (2.63 to 2.71 Å) and 7.4 Co–Co (2.80 Å) bonds per nm², for the two new faces together.", "The slab is bare and stoichiometric. A learned potential (PET-OMat) chose its cut and starting positions, from which r²SCAN relaxed it. A reconstruction may have been missed, and no other thickness was tried.", "The remaining notes are on the crystal's structure and ground state.", "r²SCAN puts the magnetic metals Cr, Fe and Co too low in energy beside many of their compounds, so one that has been made can seem unstable, most of all where that element is among its competing phases.", "r²SCAN can give a metal moments that are too large, or that the real one lacks, and can choose the wrong order."], "caution": "The crystal's structure or ground state is in some doubt; see the notes after the results.", "structure": {"cell": {"a": 4.039, "b": 5.594, "c": 12.073}, "sites": [["Co", "2a", 0, 0, 0], ["Co", "4i", 0, 0, 0.3277], ["Co", "4j", 0.5, 0, 0.1626], ["Ga", "4h", 0, 0.2353, 0.5], ["Ga", "8l", 0, 0.2575, 0.1622]], "relaxed_in": "r²SCAN", "starting_structure": "a calculated one from the Alexandria database", "slab": {"atoms": 66, "thickness_A": 15.2, "surface_cell": {"a": 6.97, "b": 8.08, "gamma": 107.4}}}, "values": {"surface_energy_J_per_m2": 1.69, "work_function_eV": 4.15, "tensile_surface_stress_averaged_over_directions_N_per_m": 1.0, "outer_atoms_move_out_from_slab_middle_A": {"Ga": -0.08}, "moment_within_spheres_of_topmost_atoms_μB": {"Co": 1.41}, "their_moment_within_spheres_in_the_crystal_μB": {"Co": 0.8}}, "ground_state": {"method": "r²SCAN", "program": "dft", "energy_above_hull_meV_per_atom": 11, "magnetic_order": "antiferromagnetic"}, "notes_on_the_results": {"notes": ["The remaining notes are on the crystal's structure and ground state.", "In its magnetic order, a distortion strains the crystal by up to 0.5% and shifts atoms by up to 0.01 Å, which is averaged out in the structure that is given."]}, "run_times": {"this_property": ["The learned potential PET-OMat, first guess at the structure, which DFT may not use (22 atoms): 11 s on 4 vCPUs (AMD EPYC).", "The learned potential PET-OMat, screening and relaxations of candidate slabs, 3 runs (at most 96 atoms): from 62 s (1 face) to 3.4 min (11 faces) on 16 vCPUs, summing to 6.4 min.", "r²SCAN relaxation in a fixed cell, 2 runs (spin-polarised, cell with vacuum, 5 steps): 89 s (44 atoms, 35 k-points) and 3.9 min (66 atoms, 30 k-points) on 16 vCPUs (AMD EPYC).", "r²SCAN single point (44 atoms, 70 k-points, spin-polarised, cell with vacuum): 2.8 min on 16 vCPUs (Intel Xeon).", "r²SCAN single point, 3 runs (spin-polarised): from 8 s (22 atoms, 728 k-points) to 10 s (66 atoms, 56 k-points, cell with vacuum) on one H100 GPU, summing to 26 s.", "r²SCAN relaxation in a fixed cell (44 atoms, 49 k-points, spin-polarised, cell with vacuum, 7 steps): 6.1 min on 16 vCPUs (AMD EPYC).", "r²SCAN single point, 4 runs (spin-polarised): from 1.8 min (22 atoms, 900 k-points) to 9.7 min (88 atoms, 50 k-points, cell with vacuum) on 16 vCPUs (AMD EPYC), summing to 21 min.", "r²SCAN relaxation in a fixed cell, with its SCF unconverged (88 atoms, 21 k-points, spin-polarised, cell with vacuum): 66 min on 16 vCPUs (AMD EPYC).", "r²SCAN relaxation in a fixed cell (88 atoms, 21 k-points, spin-polarised, cell with vacuum, 13 steps): 13 h on 32 vCPUs (Intel Xeon).", "Together these used 457 vCPU-hours and 26 s of an H100.", "These runs were for 4 cuts of its faces together."]}}